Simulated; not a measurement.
{"formula": "TbMoO4Br", "space_group": "P-1", "property": "Bader charges", "method": {"name": "r²SCAN, with Bader's analysis of the density", "program": "our DFT code", "known_error": "In our tests on ten compounds of lanthanides with 4f in the core, our DFT code's charge on the lanthanide was 0.03 to 0.08 e higher than VASP's, and no other element's differed by more."}, "notes": ["Sites are numbered by element in the order of the structure's list, and are given only where an element's atoms differ by 0.05 e or more.", "A Bader charge is not an oxidation state: in a salt it's usually smaller, and in an alloy it also counts how the atoms share the space.", "Our own script averages the atoms' charges, and gives any maximum of the density on a bond between two like atoms of a non-metal or metalloid to those atoms.", "The remaining notes are on the crystal's structure and ground state.", "Tb is calculated as trivalent, with its 4f electrons held in the core, so their moment and levels are left out. Its PAW file is pslibrary's, regenerated with an added f projector that was set by agreement with VASP.", "Tb's filled 4f level can really lie above the anions' bands, and narrow the gap greatly.", "The gap in r²SCAN is usually too narrow, unless a real 4f level lies inside it."], "caution": "The crystal's structure or ground state is in some doubt; see the notes after the results.", "values": {"mean_charges_e": {"Tb": 2.25, "Mo": 2.77, "O": -1.08, "Br": -0.7}, "charges_of_unlike_sites_e": {"Tb1": 2.3, "Tb2": 2.21, "O1": -1.14, "O2": -1.13, "O3": -1.16, "O4": -1.03, "O5": -1.07, "O6": -1.07, "O7": -1.03, "O8": -1.03}, "mean_basin_volumes_Å3": {"Tb": 14.3, "Mo": 10.7, "O": 15.8, "Br": 35.4}}, "structure": {"cell": {"a": 6.869, "b": 7.22, "c": 10.972, "alpha": 105.12, "beta": 107.48, "gamma": 93.13}, "sites": [["Tb", "2i", 0.1099, 0.3469, 0.233], ["Tb", "2i", 0.1464, 0.1217, 0.7322], ["Mo", "2i", 0.2317, 0.8131, 0.1335], ["Mo", "2i", 0.2743, 0.5932, 0.6285], ["O", "2i", 0.1037, 0.017, 0.1804], ["O", "2i", 0.1234, 0.649, 0.2012], ["O", "2i", 0.1571, 0.7934, 0.7015], ["O", "2i", 0.1677, 0.7287, 0.96], ["O", "2i", 0.1716, 0.5082, 0.4533], ["O", "2i", 0.2153, 0.4157, 0.7009], ["O", "2i", 0.4591, 0.3504, 0.328], ["O", "2i", 0.501, 0.132, 0.7938], ["Br", "2i", 0.2419, 0.0102, 0.4825], ["Br", "2i", 0.3103, 0.2865, 0.021]], "relaxed_in": "r²SCAN", "starting_structure": "a calculated one from the Materials Project"}, "ground_state": {"method": "r²SCAN", "program": "our DFT code", "energy_above_hull_meV_per_atom": 0, "magnetic_order_without_4f_moments": "none"}, "notes_on_the_results": {"notes": ["The remaining notes are on the crystal's structure and ground state.", "Learned potentials relaxed some other structures of this formula and put them higher, and DFT didn't calculate them, so one may still be lower."]}, "run_times": {"this_property": ["Our DFT code, r²SCAN single point with Bader charges (28 atoms, 84 k-points): 29 s on 16 vCPUs (AMD EPYC)."]}}